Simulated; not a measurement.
{"material": "amorphous SiO₂/largely crystalline HfO₂ with an oxide layer of 75% V and 25% Ta", "family": "dipole layers between amorphous silica and largely crystalline hafnia", "design": {"dopant": "Ta", "codopant": "V", "share": 75}, "added_cations_1e14_per_cm2": {"Ta": 1.81, "V": 5.44}, "method": "Learned potentials made this structure. NEP89 quenched the two films, and PET-MAD relaxed them, and then, with every mass set to 25 u, melted the middle of the stack at 5000 K, held it at 3200 K for 4.5 ps, cooled it to 1400 K in 9 ps and then to 100 K, and relaxed it. r²SCAN at 500 eV (PAW, Γ point, dipole correction) then relaxed it for up to 12 steps, towards 0.12 eV/Å. Atoms tagged 0 stayed where the potentials put them, and those tagged 2 moved as one body. The undoped stacks' and crystalline oxides' values were calculated beforehand in the DFT code, with the same PAW files. A threshold shift is the vacuum step of a blank, which is the same stack with a layer of HfO₂, less this stack's.", "check_against_measurements": "This method missed its check: for six elements, differences between mean shifts were 0.32 V off, where 0.25 was allowed and predicting no change gives 0.44. That supports a large change's direction, and not its size. The other quantities are unchecked. No measured shift was compared for V.", "limits": "There is no silicon channel, gate metal or fixed charge, and the layer was put at the interface by hand. The potentials have no explicit long-range electrostatics. PET-MAD's energies favour large dipoles more than r²SCAN's do, so it probably exaggerates differences between layers. The slab's free faces can set its gap. The melt's height is fixed by an assumed volume for each oxide, which the added thickness mostly repeats.", "note": "This is one small glass. Its step scatters from glass to glass by 0.6 to 1.2 V, depending on the layer, so only the mean of many is a prediction. A state's shares are as the DFT code divides it among the atoms, and another division would give other shares.", "zero_of_the_shifts": "The blank only adds HfO₂ to HfO₂, which should shift nothing, yet its vacuum step lies 0.26 ± 0.05 V from that of the stack with no layer, for an unknown cause. So the zero of these shifts is unsure by about that much, and those from the blank were mostly more negative than the measured ones.", "threshold_shift_of_all_cells_V": {"mean": -0.383, "standard_error": 0.068, "cells": 124, "mean_from_the_stack_with_no_layer": -0.123}, "r2SCAN": {"vacuum_step_hafnia_less_silica_eV": -0.354, "slab_gap_eV": 1.718, "highest_filled_state_shares": {"O": 0.96, "Si": 0.0, "Hf": 0.04, "Ta": 0.0, "V": 0.0}, "lowest_empty_state_shares": {"O": 0.27, "Si": 0.01, "Hf": 0.02, "Ta": 0.01, "V": 0.69}, "threshold_shift_V": -1.487, "largest_force_left_eV_per_angstrom": 0.099, "dopants": {"Ta": {"effective_coordination_number": 5.14, "oxygen_bond_angstrom": 1.939, "share_of_its_oxygens_on_Si": 0.18, "share_of_its_oxygens_on_Hf": 0.64}, "V": {"effective_coordination_number": 3.76, "oxygen_bond_angstrom": 1.709, "share_of_its_oxygens_on_Si": 0.33, "share_of_its_oxygens_on_Hf": 0.46}}, "Si_O_Si_bridges": 41, "oxygens_on_one_Si": 14, "O_O_bonds": 0}, "structure_from_the_learned_potentials": {"cell_angstrom": [10.5, 10.5, 30.0], "elements": "O Si O Si O O Si Si O Si O Si O O O O Si O O O O Si Si O O O Si O O O O O Si O O O O Si O O O O Si O O Si Si Si O O O Si O O Si O O O O O O Si Si O O O O O Si Si Si Si O Hf O O Hf O O O Hf Hf O O O Hf O Hf O Hf O O Hf O O O O Hf O O O O O Hf Hf O O Hf Hf O O Hf Hf O Hf O O Hf O O O O O O O O Hf O Hf O Hf O O O O O O Hf O O O Hf Hf Hf O Ta V O O O O O O O O O O O Ta O O O V O V V O O V O V O", "tags": "0011100001111100010101111001100101010111011010111111001101100000000000111122222221121211112122221211111121212222222221211112222111221212111121111111111111111111111111111111", "positions_angstrom": [[10.264, 2.8, 5.477], [2.263, 7.018, 7.021], [7.646, 5.506, 12.563], [6.176, 4.718, 16.355], [4.171, 8.159, 10.504], [3.798, 2.827, 8.266], [10.419, 5.594, 7.517], [8.931, 3.667, 5.985], [3.517, 6.931, 6.018], [3.976, 6.458, 15.821], [4.073, 0.834, 9.858], [3.472, 2.328, 9.761], [6.991, 3.169, 11.822], [5.959, 9.967, 10.989], [2.628, 7.058, 8.602], [5.298, 7.05, 7.842], [6.586, 6.3, 8.434], [1.305, 7.858, 13.253], [7.691, 7.498, 8.499], [8.88, 6.716, 10.669], [1.378, 5.684, 6.838], [1.293, 1.628, 11.407], [5.274, 8.633, 11.609], [9.03, 2.605, 9.963], [0.488, 0.297, 11.037], [4.754, 1.205, 6.325], [3.985, 2.627, 6.662], [6.643, 1.64, 9.779], [1.881, 2.279, 10.044], [5.816, 10.239, 8.295], [1.142, 0.468, 6.107], [4.779, 8.838, 13.109], [9.658, 3.0, 8.547], [1.45, 7.939, 19.794], [2.437, 2.69, 6.113], [1.053, 4.202, 17.115], [10.167, 6.987, 8.293], [7.392, 6.384, 11.206], [4.07, 3.128, 11.057], [6.462, 4.194, 14.838], [7.506, 3.908, 5.199], [1.492, 8.438, 10.525], [5.62, 0.394, 9.741], [3.308, 9.922, 7.417], [0.266, 3.252, 14.662], [5.055, 7.336, 6.255], [0.519, 9.582, 9.973], [9.077, 7.587, 9.315], [6.56, 5.702, 9.957], [8.326, 1.012, 11.827], [9.49, 9.069, 9.783], [0.888, 3.771, 13.266], [1.452, 8.335, 6.513], [1.031, 9.946, 8.513], [2.736, 7.46, 10.208], [4.793, 2.531, 13.586], [5.306, 8.948, 6.031], [2.606, 6.348, 11.432], [6.55, 7.64, 11.69], [5.923, 6.235, 5.389], [10.247, 4.506, 8.699], [1.723, 9.815, 7.092], [6.281, 4.722, 5.96], [6.855, 5.044, 7.45], [4.933, 3.802, 6.032], [8.547, 2.899, 7.368], [9.44, 5.187, 6.295], [0.447, 2.175, 7.962], [0.943, 2.064, 6.392], [4.836, 10.209, 6.989], [3.559, 2.722, 12.564], [7.74, 2.157, 10.821], [4.964, 2.283, 19.552], [5.566, 1.985, 15.34], [0.56, 6.245, 24.737], [0.555, 8.687, 24.799], [9.309, 2.299, 24.376], [2.305, 6.294, 22.779], [4.055, 6.244, 24.736], [2.306, 1.047, 22.795], [2.306, 7.54, 24.368], [0.802, 3.889, 19.234], [9.002, 10.154, 19.111], [9.306, 9.019, 22.986], [7.512, 1.708, 14.507], [5.808, 2.299, 24.376], [4.052, 10.353, 21.146], [5.801, 0.836, 20.608], [7.13, 5.861, 16.962], [2.486, 6.246, 20.574], [5.803, 6.298, 22.778], [2.592, 1.397, 12.387], [0.559, 4.882, 23.26], [2.306, 3.765, 22.979], [7.557, 8.687, 24.801], [0.557, 3.444, 24.795], [1.279, 10.35, 18.659], [9.306, 7.543, 24.369], [2.334, 2.473, 18.747], [2.684, 4.98, 19.011], [4.112, 5.206, 21.211], [7.416, 4.933, 20.91], [10.408, 2.432, 20.116], [10.342, 8.808, 18.562], [4.057, 10.133, 23.277], [0.556, 10.242, 21.143], [9.309, 6.295, 22.782], [7.425, 3.819, 19.263], [7.558, 10.135, 23.279], [5.808, 3.769, 22.982], [7.558, 1.002, 24.754], [2.307, 2.297, 24.377], [0.557, 10.134, 23.277], [9.31, 3.765, 22.977], [7.56, 4.881, 23.258], [0.56, 1.0, 24.753], [4.055, 8.685, 24.797], [9.352, 0.914, 20.654], [4.058, 0.999, 24.752], [4.081, 2.224, 16.768], [7.584, 2.082, 20.156], [4.54, 4.985, 16.514], [0.825, 5.074, 20.845], [5.808, 9.023, 22.989], [7.56, 3.444, 24.791], [5.807, 1.051, 22.795], [5.806, 7.541, 24.368], [7.137, 7.786, 21.356], [5.991, 8.786, 14.733], [7.598, 10.261, 21.207], [4.056, 4.881, 23.26], [2.306, 9.02, 22.986], [5.282, 6.919, 15.023], [9.308, 1.046, 22.796], [10.137, 9.668, 16.592], [7.555, 6.246, 24.732], [7.951, 7.785, 15.166], [2.316, 9.683, 20.309], [5.646, 4.866, 19.062], [9.952, 0.397, 14.13], [4.056, 3.442, 24.793], [2.713, 0.93, 17.586], [5.801, 6.243, 20.654], [4.129, 3.651, 18.385], [3.732, 7.377, 17.144], [10.004, 3.76, 16.357], [1.946, 6.441, 13.122], [2.783, 6.225, 14.754], [9.234, 4.098, 18.239], [6.525, 7.436, 19.031], [3.695, 9.939, 18.503], [9.234, 5.284, 15.469], [4.112, 7.574, 20.036], [9.668, 1.847, 16.627], [9.663, 7.282, 17.32], [7.501, 9.693, 13.616], [9.083, 7.802, 19.794], [5.09, 5.082, 12.544], [4.98, 8.46, 18.289], [1.666, 0.772, 15.883], [2.525, 3.814, 13.208], [5.948, 8.82, 16.794], [7.608, 8.634, 20.041], [0.346, 2.734, 12.141], [8.529, 6.684, 16.228], [10.481, 0.548, 15.786], [0.527, 5.344, 13.087], [6.13, 9.814, 19.321], [8.304, 0.616, 13.503], [5.283, 0.138, 15.196], [6.406, 4.357, 13.001], [6.448, 3.314, 17.163]]}, "structure_after_r2SCAN": {"cell_angstrom": [10.5, 10.5, 30.0], "elements": "O Si O Si O O Si Si O Si O Si O O O O Si O O O O Si Si O O O Si O O O O O Si O O O O Si O O O O Si O O Si Si Si O O O Si O O Si O O O O O O Si Si O O O O O Si Si Si Si O Hf O O Hf O O O Hf Hf O O O Hf O Hf O Hf O O Hf O O O O Hf O O O O O Hf Hf O O Hf Hf O O Hf Hf O Hf O O Hf O O O O O O O O Hf O Hf O Hf O O O O O O Hf O O O Hf Hf Hf O Ta V O O O O O O O O O O O Ta O O O V O V V O O V O V O", "tags": "0011100001111100010101111001100101010111011010111111001101100000000000111122222221121211112122221211111121212222222221211112222111221212111121111111111111111111111111111111", "positions_angstrom": [[10.264, 2.8, 5.477], [2.263, 7.018, 7.021], [7.665, 5.47, 12.528], [6.229, 4.512, 16.273], [4.146, 8.08, 10.522], [3.798, 2.827, 8.266], [10.419, 5.594, 7.517], [8.931, 3.667, 5.985], [3.517, 6.931, 6.018], [4.047, 6.241, 15.741], [4.042, 0.798, 9.822], [3.462, 2.301, 9.75], [7.067, 3.079, 11.839], [5.884, 9.931, 11.007], [2.628, 7.058, 8.602], [5.298, 7.05, 7.842], [6.586, 6.3, 8.434], [1.271, 7.725, 13.266], [7.691, 7.498, 8.499], [8.887, 6.708, 10.66], [1.378, 5.684, 6.838], [1.293, 1.579, 11.385], [5.24, 8.572, 11.618], [9.034, 2.573, 9.952], [0.486, 0.257, 11.018], [4.754, 1.205, 6.325], [3.985, 2.627, 6.662], [6.621, 1.601, 9.797], [1.875, 2.26, 10.033], [5.816, 10.239, 8.295], [1.142, 0.468, 6.107], [4.762, 8.713, 13.128], [9.658, 3.0, 8.547], [1.589, 7.612, 19.653], [2.437, 2.69, 6.113], [1.064, 3.761, 17.111], [10.167, 6.987, 8.293], [7.402, 6.367, 11.191], [4.075, 3.055, 11.065], [6.516, 4.024, 14.742], [7.506, 3.908, 5.199], [1.467, 8.393, 10.525], [5.59, 0.363, 9.75], [3.308, 9.922, 7.417], [0.317, 2.983, 14.666], [5.055, 7.336, 6.255], [0.515, 9.55, 9.962], [9.076, 7.582, 9.31], [6.566, 5.686, 9.948], [8.345, 0.868, 11.742], [9.482, 9.063, 9.767], [0.914, 3.621, 13.323], [1.452, 8.335, 6.513], [1.031, 9.946, 8.513], [2.705, 7.404, 10.216], [4.808, 2.324, 13.554], [5.306, 8.948, 6.031], [2.545, 6.256, 11.398], [6.546, 7.609, 11.683], [5.923, 6.235, 5.389], [10.247, 4.506, 8.699], [1.723, 9.815, 7.092], [6.281, 4.722, 5.96], [6.855, 5.044, 7.45], [4.933, 3.802, 6.032], [8.547, 2.899, 7.368], [9.44, 5.187, 6.295], [0.447, 2.175, 7.962], [0.943, 2.064, 6.392], [4.836, 10.209, 6.989], [3.575, 2.594, 12.564], [7.767, 2.066, 10.809], [5.409, 2.153, 19.416], [5.652, 1.774, 15.271], [0.689, 5.882, 24.619], [0.684, 8.323, 24.68], [9.439, 1.936, 24.258], [2.435, 5.931, 22.66], [4.185, 5.88, 24.617], [2.436, 0.683, 22.676], [2.435, 7.177, 24.249], [0.922, 3.522, 19.2], [9.138, 9.793, 18.986], [9.436, 8.656, 22.867], [7.622, 1.521, 14.429], [5.938, 1.935, 24.258], [4.199, 10.074, 21.007], [5.984, 0.522, 20.52], [7.162, 5.684, 16.842], [2.589, 5.93, 20.48], [5.933, 5.935, 22.66], [2.592, 1.292, 12.342], [0.688, 4.518, 23.142], [2.436, 3.401, 22.861], [7.687, 8.324, 24.682], [0.687, 3.08, 24.677], [1.416, 10.031, 18.541], [9.436, 7.179, 24.251], [2.554, 2.145, 18.779], [2.751, 4.702, 18.886], [4.23, 4.876, 21.07], [7.427, 4.547, 20.796], [10.609, 2.013, 20.024], [10.481, 8.46, 18.445], [4.186, 9.77, 23.158], [0.689, 9.856, 21.022], [9.439, 5.931, 22.663], [7.334, 3.366, 19.214], [7.688, 9.771, 23.161], [5.938, 3.406, 22.863], [7.688, 0.638, 24.635], [2.437, 1.933, 24.258], [0.686, 9.77, 23.159], [9.44, 3.401, 22.859], [7.69, 4.518, 23.14], [0.69, 0.636, 24.635], [4.184, 8.322, 24.679], [9.499, 0.537, 20.559], [4.188, 0.636, 24.634], [4.164, 1.984, 16.708], [7.78, 1.706, 20.192], [4.584, 4.741, 16.398], [0.952, 4.725, 20.779], [5.938, 8.66, 22.871], [7.69, 3.08, 24.673], [5.937, 0.687, 22.676], [5.936, 7.178, 24.249], [7.307, 7.425, 21.254], [6.098, 8.551, 14.664], [7.725, 9.88, 21.094], [4.186, 4.517, 23.142], [2.435, 8.656, 22.868], [5.34, 6.689, 14.913], [9.437, 0.682, 22.677], [10.321, 9.303, 16.443], [7.685, 5.883, 24.613], [8.04, 7.468, 14.986], [2.461, 9.362, 20.196], [5.708, 4.67, 18.879], [10.039, 0.152, 14.006], [4.186, 3.079, 24.674], [2.815, 0.651, 17.502], [5.911, 5.946, 20.542], [4.219, 3.407, 18.299], [3.838, 7.136, 17.078], [9.974, 3.377, 16.383], [1.931, 6.318, 13.114], [2.815, 6.086, 14.703], [9.193, 3.647, 18.198], [6.659, 7.154, 18.926], [3.86, 9.701, 18.375], [9.233, 4.901, 15.437], [4.228, 7.304, 19.946], [9.719, 1.437, 16.543], [9.742, 6.964, 17.183], [7.573, 9.515, 13.543], [9.232, 7.437, 19.671], [5.107, 4.961, 12.514], [5.116, 8.198, 18.209], [1.776, 0.515, 15.79], [2.552, 3.674, 13.241], [6.078, 8.533, 16.698], [7.764, 8.285, 19.934], [0.353, 2.674, 12.126], [8.602, 6.382, 16.088], [10.604, 0.219, 15.668], [0.541, 5.2, 13.167], [6.284, 9.523, 19.214], [8.394, 0.427, 13.417], [5.455, -0.074, 15.179], [6.463, 4.296, 12.956], [6.536, 3.075, 17.004]]}, "run_times": ["melt and quench of 2 cells with the learned potential PET-MAD, 64 runs (172 atoms): 4,335 to 5,712 s each on 4 vCPUs (AMD EPYC).", "r²SCAN relaxation, 128 runs (172 atoms): 114 to 1,247 s each on 16 vCPUs (AMD EPYC, Intel Xeon).", "HSE06 single point, 4 runs (172 atoms): 740 to 2,369 s each on 16 vCPUs (AMD EPYC, Intel Xeon)."]}